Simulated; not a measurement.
{"series": "Ions by the loss of X from PdHX, in the gas", "what_changes": "the ligand X", "about": "These values are gathered from the members' own records, and the series may have further members that aren't given here. A pair of members is compared in the methods that have both. The methods disagree on it if two put it in opposite orders, each by more than any stated margin, and it's otherwise too close to tell if one is within that margin. Signs are counted likewise. A percentage is null where the mean size is within the margin. Agreement between methods doesn't show that they're right.", "quantities": [{"quantity": "the threshold at 0 K of dissociative attachment, with the electron on what is lost, in eV", "methods_and_checks": ["A threshold is the least energy that an electron has to bring for the parts at rest, with no barrier or resonance calculated, and a negative one means that the step gives out energy. Single points in PySCF, in a triple-zeta basis with diffuse functions (quadruple zeta for CCSD(T)), on ωB97X-D3(BJ) structures, with a shared spin–orbit shift and, unless the value is vertical, zero-point energy. A member may never have been made. Each ion has the lowest form that any start reached. Other isomers weren't searched for, and may lie lower. Thresholds of attachment aren't checked against measurements."], "members": [{"member": "e⁻ + PdCpH → PdH + Cp⁻ (X = Cp)", "ωB97M-V": 0.13, "PBE0-D3(BJ)": 0.21, "r²SCAN-D4": 0.43, "B2GP-PLYP-D3(BJ)": 0.46, "CCSD(T)": 0.42}, {"member": "e⁻ + Pd(allyl)H → PdH + allyl⁻ (X = allyl, allyl)", "ωB97M-V": 1.51, "PBE0-D3(BJ)": 1.64, "r²SCAN-D4": 1.87, "B2GP-PLYP-D3(BJ)": 1.9, "CCSD(T)": 1.84}, {"member": "e⁻ + PdH2 → PdH + H⁻ (X = H)", "note": "One start of PdH2 rearranged or fell apart, and ended 1.8 eV lower in the search's def2-SVP. The values are for the intact form.", "ωB97M-V": 0.32, "PBE0-D3(BJ)": 0.54, "r²SCAN-D4": 0.67, "B2GP-PLYP-D3(BJ)": 0.55, "CCSD(T)": 0.36}, {"member": "e⁻ + PdH(acac) → PdH + acac⁻ (X = acac, acetylacetonato)", "ωB97M-V": -0.3, "PBE0-D3(BJ)": -0.22, "r²SCAN-D4": 0.07, "B2GP-PLYP-D3(BJ)": -0.1}, {"member": "e⁻ + PdH(hfac) → PdH + hfac⁻ (X = hfac, hexafluoroacetylacetonato)", "ωB97M-V": -1.29, "PBE0-D3(BJ)": -1.22, "r²SCAN-D4": -0.97, "B2GP-PLYP-D3(BJ)": -1.11}], "agreement": {"margin": 0.05, "all methods": {"on_each_member's_sign": {"agree": 4, "disagree": 1}, "on_each_pair's_order": {"agree": 9, "disagree": 1}}, "PBE0-D3(BJ) against ωB97M-V": {"on_each_member's_sign": {"agree": 5, "disagree": 0}, "on_each_pair's_order": {"agree": 10, "disagree": 0}, "mean_difference": 0.116, "mean_absolute_difference_as_percent_of_the_mean_size": 16.3, "mean_absolute_difference_in_changes_between_members_as_percent_of_their_mean_size": 5.6}, "r²SCAN-D4 against ωB97M-V": {"on_each_member's_sign": {"agree": 4, "disagree": 1}, "on_each_pair's_order": {"agree": 10, "disagree": 0}, "mean_difference": 0.34, "mean_absolute_difference_as_percent_of_the_mean_size": 47.9, "mean_absolute_difference_in_changes_between_members_as_percent_of_their_mean_size": 2.9}, "B2GP-PLYP-D3(BJ) against ωB97M-V": {"on_each_member's_sign": {"agree": 5, "disagree": 0}, "on_each_pair's_order": {"agree": 10, "disagree": 0}, "mean_difference": 0.266, "mean_absolute_difference_as_percent_of_the_mean_size": 37.5, "mean_absolute_difference_in_changes_between_members_as_percent_of_their_mean_size": 8.8}, "CCSD(T) against ωB97M-V": {"on_each_member's_sign": {"agree": 3, "disagree": 0}, "on_each_pair's_order": {"agree": 2, "disagree": 1}, "mean_difference": 0.22, "mean_absolute_difference_as_percent_of_the_mean_size": 33.7, "mean_absolute_difference_in_changes_between_members_as_percent_of_their_mean_size": 21.0}}}, {"quantity": "the threshold at 0 K of dissociative ionisation, in eV", "methods_and_checks": ["A threshold is the least energy that an electron has to bring for the parts at rest, with no barrier or resonance calculated, and a negative one means that the step gives out energy. Single points in PySCF, in a triple-zeta basis with diffuse functions (quadruple zeta for CCSD(T)), on ωB97X-D3(BJ) structures, with a shared spin–orbit shift and, unless the value is vertical, zero-point energy. A member may never have been made. Each ion has the lowest form that any start reached. Other isomers weren't searched for, and may lie lower. The check that follows covers only the members that are marked as within it. On 16 measured thresholds of dissociative ionisation (of halomethanes, three hydrides and three carbonyls), ωB97M-V is off by a mean of 0.25 eV (2.1%), which passes the limit of 3% that was set beforehand, as do its trends."], "members": [{"member": "e⁻ + PdCpH → PdH⁺ + Cp + 2 e⁻ (X = Cp)", "ωB97M-V": 10.45, "PBE0-D3(BJ)": 10.68, "r²SCAN-D4": 10.97, "B2GP-PLYP-D3(BJ)": 10.91, "CCSD(T)": 10.74}, {"member": "e⁻ + Pd(allyl)H → PdH⁺ + allyl + 2 e⁻ (X = allyl, allyl)", "ωB97M-V": 10.54, "PBE0-D3(BJ)": 10.78, "r²SCAN-D4": 11.06, "B2GP-PLYP-D3(BJ)": 10.98, "CCSD(T)": 10.82}, {"member": "e⁻ + PdH2 → PdH⁺ + H + 2 e⁻ (X = H)", "note": "One start of PdH2 rearranged or fell apart, and ended 1.8 eV lower in the search's def2-SVP. The values are for the intact form.", "ωB97M-V": 9.62, "PBE0-D3(BJ)": 9.86, "r²SCAN-D4": 10.21, "B2GP-PLYP-D3(BJ)": 9.66, "CCSD(T)": 9.59}, {"member": "e⁻ + PdH(acac) → PdH⁺ + acac + 2 e⁻ (X = acac, acetylacetonato)", "ωB97M-V": 10.95, "PBE0-D3(BJ)": 11.21, "r²SCAN-D4": 11.63, "B2GP-PLYP-D3(BJ)": 11.32}, {"member": "e⁻ + PdH(hfac) → PdH⁺ + hfac + 2 e⁻ (X = hfac, hexafluoroacetylacetonato)", "ωB97M-V": 11.26, "PBE0-D3(BJ)": 11.5, "r²SCAN-D4": 11.9, "B2GP-PLYP-D3(BJ)": 11.67}], "agreement": {"margin": 0.05, "all methods": {"on_each_member's_sign": {"agree": 5, "disagree": 0}, "on_each_pair's_order": {"agree": 10, "disagree": 0}}, "PBE0-D3(BJ) against ωB97M-V": {"on_each_member's_sign": {"agree": 5, "disagree": 0}, "on_each_pair's_order": {"agree": 10, "disagree": 0}, "mean_difference": 0.242, "mean_absolute_difference_as_percent_of_the_mean_size": 2.3, "mean_absolute_difference_in_changes_between_members_as_percent_of_their_mean_size": 1.6}, "r²SCAN-D4 against ωB97M-V": {"on_each_member's_sign": {"agree": 5, "disagree": 0}, "on_each_pair's_order": {"agree": 10, "disagree": 0}, "mean_difference": 0.59, "mean_absolute_difference_as_percent_of_the_mean_size": 5.6, "mean_absolute_difference_in_changes_between_members_as_percent_of_their_mean_size": 11.6}, "B2GP-PLYP-D3(BJ) against ωB97M-V": {"on_each_member's_sign": {"agree": 5, "disagree": 0}, "on_each_pair's_order": {"agree": 10, "disagree": 0}, "mean_difference": 0.344, "mean_absolute_difference_as_percent_of_the_mean_size": 3.3, "mean_absolute_difference_in_changes_between_members_as_percent_of_their_mean_size": 24.1}, "CCSD(T) against ωB97M-V": {"on_each_member's_sign": {"agree": 3, "disagree": 0}, "on_each_pair's_order": {"agree": 3, "disagree": 0}, "mean_difference": 0.18, "mean_absolute_difference_as_percent_of_the_mean_size": 2.0, "mean_absolute_difference_in_changes_between_members_as_percent_of_their_mean_size": 34.8}}}, {"quantity": "the threshold at 0 K of dissociative attachment, with the electron on what remains, in eV", "methods_and_checks": ["A threshold is the least energy that an electron has to bring for the parts at rest, with no barrier or resonance calculated, and a negative one means that the step gives out energy. Single points in PySCF, in a triple-zeta basis with diffuse functions (quadruple zeta for CCSD(T)), on ωB97X-D3(BJ) structures, with a shared spin–orbit shift and, unless the value is vertical, zero-point energy. A member may never have been made. Each ion has the lowest form that any start reached. Other isomers weren't searched for, and may lie lower. Thresholds of attachment aren't checked against measurements."], "members": [{"member": "e⁻ + PdCpH → PdH⁻ + Cp (X = Cp)", "ωB97M-V": 0.9, "PBE0-D3(BJ)": 0.82, "r²SCAN-D4": 0.83, "B2GP-PLYP-D3(BJ)": 0.98, "CCSD(T)": 0.91}, {"member": "e⁻ + Pd(allyl)H → PdH⁻ + allyl (X = allyl, allyl)", "ωB97M-V": 0.99, "PBE0-D3(BJ)": 0.91, "r²SCAN-D4": 0.92, "B2GP-PLYP-D3(BJ)": 1.05, "CCSD(T)": 0.99}, {"member": "e⁻ + PdH2 → PdH⁻ + H (X = H)", "note": "One start of PdH2 rearranged or fell apart, and ended 1.8 eV lower in the search's def2-SVP. The values are for the intact form.", "ωB97M-V": 0.08, "PBE0-D3(BJ)": -0.01, "r²SCAN-D4": 0.06, "B2GP-PLYP-D3(BJ)": -0.26, "CCSD(T)": -0.24}, {"member": "e⁻ + PdH(acac) → PdH⁻ + acac (X = acac, acetylacetonato)", "ωB97M-V": 1.4, "PBE0-D3(BJ)": 1.34, "r²SCAN-D4": 1.49, "B2GP-PLYP-D3(BJ)": 1.39}, {"member": "e⁻ + PdH(hfac) → PdH⁻ + hfac (X = hfac, hexafluoroacetylacetonato)", "ωB97M-V": 1.71, "PBE0-D3(BJ)": 1.63, "r²SCAN-D4": 1.76, "B2GP-PLYP-D3(BJ)": 1.75}], "agreement": {"margin": 0.05, "all methods": {"on_each_member's_sign": {"agree": 4, "disagree": 1}, "on_each_pair's_order": {"agree": 10, "disagree": 0}}, "PBE0-D3(BJ) against ωB97M-V": {"on_each_member's_sign": {"agree": 4, "disagree": 0, "too_close_to_tell": 1}, "on_each_pair's_order": {"agree": 10, "disagree": 0}, "mean_difference": -0.078, "mean_absolute_difference_as_percent_of_the_mean_size": 7.7, "mean_absolute_difference_in_changes_between_members_as_percent_of_their_mean_size": 1.6}, "r²SCAN-D4 against ωB97M-V": {"on_each_member's_sign": {"agree": 5, "disagree": 0}, "on_each_pair's_order": {"agree": 10, "disagree": 0}, "mean_difference": -0.004, "mean_absolute_difference_as_percent_of_the_mean_size": 5.9, "mean_absolute_difference_in_changes_between_members_as_percent_of_their_mean_size": 11.7}, "B2GP-PLYP-D3(BJ) against ωB97M-V": {"on_each_member's_sign": {"agree": 4, "disagree": 1}, "on_each_pair's_order": {"agree": 10, "disagree": 0}, "mean_difference": -0.034, "mean_absolute_difference_as_percent_of_the_mean_size": 10.4, "mean_absolute_difference_in_changes_between_members_as_percent_of_their_mean_size": 24.2}, "CCSD(T) against ωB97M-V": {"on_each_member's_sign": {"agree": 2, "disagree": 1}, "on_each_pair's_order": {"agree": 3, "disagree": 0}, "mean_difference": -0.103, "mean_absolute_difference_as_percent_of_the_mean_size": 16.8, "mean_absolute_difference_in_changes_between_members_as_percent_of_their_mean_size": 36.3}}}]}